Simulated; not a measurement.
{"formula": "Rh2Zn2Al7", "space_group": "C2/m", "property": "plasma frequency and Fermi velocity", "method": {"name": "r²SCAN", "program": "The DFT code and BoltzTraP2 26.3.1", "known_error": "In our tests on 28 metals, its plasma frequencies missed the measured ones by 13% in the median and were mostly too high, most of all in the magnets Fe and FeSn, at 1.7 and 2.6 times the measured."}, "notes": ["BoltzTraP2 interpolated the bands from 2823 irreducible k-points. The sums over the Fermi surface are at 300 K, without spin–orbit coupling. The plasma frequency is Drude's, unscreened. All electrons are taken to have one mean free path λ, which isn't calculated. Correlations that make electrons heavier are left out."], "values": {"plasma_frequency_eV": 4.19, "rms_fermi_velocity_1e5_m_per_s": 6.79, "resistivity_times_mean_free_path_1e-16_ohm_m2": 20.0, "lowest_plasma_frequency_eV": 3.6, "highest_plasma_frequency_eV": 4.56, "resistivity_times_mean_free_path_along_best_axis_1e-16_ohm_m2": 17.4, "resistivity_times_mean_free_path_along_worst_axis_1e-16_ohm_m2": 25.3}, "structure": {"cell": {"a": 6.355, "b": 7.548, "c": 7.021, "beta": 104.11}, "sites": [["Rh", "4i", 0.3841, 0, 0.6654], ["Zn", "4g", 0, 0.3106, 0], ["Al", "2c", 0, 0, 0.5], ["Al", "4i", 0.1331, 0, 0.8904], ["Al", "8j", 0.2187, 0.3153, 0.6785]], "relaxed_in": "r²SCAN", "starting_structure": "a calculated one from the Alexandria database"}, "ground_state": {"method": "r²SCAN", "program": "dft", "energy_above_hull_meV_per_atom": 57, "magnetic_order": "none"}, "notes_on_the_results": {"notes": ["The plasma frequency is 4.56 eV at 9° from c, 4.34 at 9° from the normal to the bc plane and 3.60 along b, with a root mean square of 4.19. On their own k-mesh, these sums have 0.22 states per eV and atom at the Fermi level.", "The resistivity times λ is 17.4 × 10⁻¹⁶ Ω m² at 3° from c, 18.9 at 3° from the normal to the bc plane and 25.3 along b, with a harmonic mean of 20.0."]}, "run_times": {"this_property": ["r²SCAN single point with band energies, 8 runs (11 atoms, 288 k-points): from 9 s (bands at 138 k-points) to 25 s (bands at 1,412 k-points) on 16 vCPUs (AMD EPYC), summing to 2.1 min.", "BoltzTraP2, band interpolation and Boltzmann transport, 4 runs (11 atoms, 4 bands): from 7 s (138 irreducible k-points) to 58 s (2,823 irreducible k-points) on 4 vCPUs (AMD EPYC), summing to 86 s.", "Together these used 39 vCPU-minutes."]}}